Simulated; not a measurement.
{"formula": "Ca6In2ON", "space_group": "Fm-3m", "property": "plasma frequency and Fermi velocity", "method": {"name": "r²SCAN", "program": "The DFT code and BoltzTraP2 26.3.1", "known_error": "In our tests on 28 metals, its plasma frequencies missed the measured ones by 13% in the median and were mostly too high, most of all in the magnets Fe and FeSn, at 1.7 and 2.6 times the measured."}, "notes": ["BoltzTraP2 interpolated the bands from 220 irreducible k-points. The sums over the Fermi surface are at 300 K, without spin–orbit coupling. The plasma frequency is Drude's, unscreened. All electrons are taken to have one mean free path λ, which isn't calculated. Correlations that make electrons heavier are left out.", "These are the figures of the magnetic order that is given, and can change much with that order."], "caution": "The crystal's structure or ground state is in some doubt; see the notes after the results.", "structure": {"cell": {"a": 9.788}, "sites": [["Ca", "24e", 0.2526, 0, 0], ["In", "8c", 0.25, 0.25, 0.25], ["O", "4a", 0, 0, 0], ["N", "4b", 0.5, 0.5, 0.5]], "relaxed_in": "r²SCAN", "starting_structure": "a calculated one from the Alexandria database"}, "values": {"plasma_frequency_eV": 3.94, "rms_fermi_velocity_1e5_m_per_s": 4.89, "resistivity_times_mean_free_path_1e-16_ohm_m2": 16.9, "spin_polarisation_of_current_percent": -4}, "ground_state": {"method": "r²SCAN", "program": "dft", "energy_above_hull_meV_per_atom": 26, "magnetic_order": "ferromagnetic", "kind_of_order_is_decided_in_this_method": false}, "notes_on_the_results": {"notes": ["The mean plasma frequency is 2.74 eV for the majority spin and 2.84 eV for the minority spin, which add in squares. In these sums the two spins have 0.31 and 0.27 states per eV and atom, with root-mean-square velocities of 4.65 and 5.16 × 10⁵ m/s. With one relaxation time, the current's spin polarisation is 4%, in favour of the minority spin.", "The remaining notes are on the crystal's structure and ground state.", "The magnetic order is undecided, since the lowest states are too close to rank with confidence. DFT often gives a metal weak moments that the real one lacks, so this one's may not be real."]}, "run_times": {"this_property": ["r²SCAN single point with band energies (10 atoms, 7×7×7 k-mesh, bands at 20 k-points, spin-polarised): 32 s on 4 vCPUs (AMD EPYC).", "r²SCAN single point with band energies, 6 runs (10 atoms, 7×7×7 k-mesh, spin-polarised): from 11 s (bands at 45 k-points) to 31 s (bands at 320 k-points) on 16 vCPUs (AMD EPYC), summing to 2.1 min.", "BoltzTraP2, band interpolation and Boltzmann transport, 4 runs (10 atoms): from 5 s (7 bands, 104 irreducible k-points) to 8 s (7 bands, 220 irreducible k-points) on 4 vCPUs (AMD EPYC), summing to 26 s.", "Together these used 38 vCPU-minutes."]}}